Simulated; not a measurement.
{"formula": "Zr2NbSn", "space_group": "P4/mmm", "property": "plasma frequency and Fermi velocity", "method": {"name": "r²SCAN", "program": "The DFT code and BoltzTraP2 26.3.1", "known_error": "In our tests on 28 metals, its plasma frequencies missed the measured ones by 13% in the median and were mostly too high, most of all in the magnets Fe and FeSn, at 1.7 and 2.6 times the measured."}, "notes": ["BoltzTraP2 interpolated the bands from 10584 irreducible k-points. The sums over the Fermi surface are at 300 K, without spin–orbit coupling. The plasma frequency is Drude's, unscreened. All electrons are taken to have one mean free path λ, which isn't calculated. Correlations that make electrons heavier are left out."], "values": {"plasma_frequency_eV": 4.02, "rms_fermi_velocity_1e5_m_per_s": 4.29, "resistivity_times_mean_free_path_1e-16_ohm_m2": 13.8, "lowest_plasma_frequency_eV": 3.92, "highest_plasma_frequency_eV": 4.23, "resistivity_times_mean_free_path_along_best_axis_1e-16_ohm_m2": 12.0, "resistivity_times_mean_free_path_along_worst_axis_1e-16_ohm_m2": 14.9}, "structure": {"cell": {"a": 4.679, "c": 3.825}, "sites": [["Zr", "2e", 0, 0.5, 0.5], ["Nb", "1a", 0, 0, 0], ["Sn", "1c", 0.5, 0.5, 0]], "relaxed_in": "r²SCAN", "starting_structure": "a calculated one from the Alexandria database"}, "ground_state": {"method": "r²SCAN", "program": "dft", "energy_above_hull_meV_per_atom": 82, "magnetic_order": "none"}, "notes_on_the_results": {"notes": ["The plasma frequency is 3.92 eV in the ab plane and 4.23 along c, with a root mean square of 4.02. On their own k-mesh, these sums have 0.71 states per eV and atom at the Fermi level.", "The resistivity times λ is 14.9 × 10⁻¹⁶ Ω m² in the ab plane and 12.0 along c, with a harmonic mean of 13.8."]}, "run_times": {"this_property": ["r²SCAN single point with band energies, 8 runs (4 atoms, 500 k-points): from 7 s (bands at 96 k-points) to 16 s (bands at 320 k-points) on 4 vCPUs, summing to 1.7 min.", "r²SCAN single point with band energies, 7 runs (4 atoms, 500 k-points): from 6 s (bands at 1,452 k-points) to 19 s (bands at 2,646 k-points) on 16 vCPUs, summing to 80 s.", "BoltzTraP2, band interpolation and Boltzmann transport, 4 runs (4 atoms, 5 bands): from 3 s (96 irreducible k-points) to 12 s (1,452 irreducible k-points) on 4 vCPUs (AMD EPYC), summing to 22 s.", "BoltzTraP2, band interpolation and Boltzmann transport, 2 runs (4 atoms, 5 bands): 72 s (3,927 irreducible k-points) and 9.6 min (10,584 irreducible k-points) on 32 vCPUs.", "Together these used 6.3 vCPU-hours."]}}